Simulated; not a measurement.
{"series": "Mn in the voids of amorphous Ti–Si–N with 43 to 50% N", "what_changes": "the share of Si", "about": "These values are gathered from the members' own records, and the series may have further members that aren't given here. A pair of members is compared in the methods that have both. The methods disagree on it if two put it in opposite orders, each by more than any stated margin, and it's otherwise too close to tell if one is within that margin. Signs are counted likewise. A percentage is null where the mean size is within the margin. Agreement between methods doesn't show that they're right.", "quantities": [{"quantity": "the mean solution energy of an extra atom that was put into a void, against its element, in eV", "methods_and_checks": ["Plane-wave PAW DFT, on paths that a learned potential proposed, in cells of 100 to 120 atoms that learned potentials quenched. The other methods are single points on them, and PBEsol's and RPBE's are scaled to their own volumes. This missed its check. It rests on three loose measurements of Cu's activation energy, with a mark of 25% on average. The last probably includes the energy of solution, and our mean top over the element is 58% under it. We found no value that we could use for amorphous Ta–N, Ta–Si–N, Ti–Si–N, W–N or a carbide. In 32 scored cases in metallic glasses the same barrier was on average 53% off, and too low in all. So these single hops' barriers and rates shouldn't be taken for those of long-range diffusion. No solution energy was checked. Sites differ, so in nitrides and carbides a case's mean solution energy has a standard error of about 0.24 eV (34% of its typical size), and its mean barrier one of 0.23 eV (18%). In other hosts those are 0.16 eV (26%) and 0.18 eV (16%)."], "members": [{"member": "amorphous TiN"}, {"member": "amorphous Ti₄₂Si₈N₅₀"}, {"member": "amorphous Ti₃₅Si₂₂N₄₃"}]}, {"quantity": "the mean barrier of the lowest single hop that was found from where it came to rest, in eV", "methods_and_checks": ["Plane-wave PAW DFT, on paths that a learned potential proposed, in cells of 100 to 120 atoms that learned potentials quenched. The other methods are single points on them, and PBEsol's and RPBE's are scaled to their own volumes. This missed its check. It rests on three loose measurements of Cu's activation energy, with a mark of 25% on average. The last probably includes the energy of solution, and our mean top over the element is 58% under it. We found no value that we could use for amorphous Ta–N, Ta–Si–N, Ti–Si–N, W–N or a carbide. In 32 scored cases in metallic glasses the same barrier was on average 53% off, and too low in all. So these single hops' barriers and rates shouldn't be taken for those of long-range diffusion. No solution energy was checked. Sites differ, so in nitrides and carbides a case's mean solution energy has a standard error of about 0.24 eV (34% of its typical size), and its mean barrier one of 0.23 eV (18%). In other hosts those are 0.16 eV (26%) and 0.18 eV (16%)."], "members": [{"member": "amorphous TiN"}, {"member": "amorphous Ti₄₂Si₈N₅₀"}, {"member": "amorphous Ti₃₅Si₂₂N₄₃"}]}, {"quantity": "the mean energy at that hop's top, against the guest's element, in eV", "methods_and_checks": ["Plane-wave PAW DFT, on paths that a learned potential proposed, in cells of 100 to 120 atoms that learned potentials quenched. The other methods are single points on them, and PBEsol's and RPBE's are scaled to their own volumes. This missed its check. It rests on three loose measurements of Cu's activation energy, with a mark of 25% on average. The last probably includes the energy of solution, and our mean top over the element is 58% under it. We found no value that we could use for amorphous Ta–N, Ta–Si–N, Ti–Si–N, W–N or a carbide. In 32 scored cases in metallic glasses the same barrier was on average 53% off, and too low in all. So these single hops' barriers and rates shouldn't be taken for those of long-range diffusion. No solution energy was checked. Sites differ, so in nitrides and carbides a case's mean solution energy has a standard error of about 0.24 eV (34% of its typical size), and its mean barrier one of 0.23 eV (18%). In other hosts those are 0.16 eV (26%) and 0.18 eV (16%)."], "members": [{"member": "amorphous TiN"}, {"member": "amorphous Ti₄₂Si₈N₅₀"}, {"member": "amorphous Ti₃₅Si₂₂N₄₃"}]}]}